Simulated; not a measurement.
{"material": "amorphous W₇₀B₃₀", "nominal_atomic_percent": {"B": 30, "W": 70}, "how_its_cells_were_made": "The learned potential PET-MAD-S 1.6 cooled 6 melts of about 100 atoms (starting temperature 4500 K) at 120 K/ps, with its pressure corrected to DFT's, to 45% of their starting temperature, and then to 300 K in a few ps. VASP, in r²SCAN at one k-point, without spin, then relaxed each glass's atoms and volume at 0 K. So fast a quench leaves more disorder than a real glass has, and the composition may really crystallise or unmix.", "cell": "Number 1 of 6. One cell's values scatter about the glass's.", "atoms_in_the_cell": {"B": 30, "W": 70}, "structure": {"method": "A learned potential's quench, relaxed in r²SCAN by VASP.", "cubic_cell_side_angstrom": 10.966, "positions_angstrom": {"B": [[4.23, 0.47, 7.02], [2.36, 6.96, 1.57], [3.21, 5.28, 9.83], [2.08, 5.59, 7.05], [7.76, 1.31, 8.86], [6.61, 1.02, 1.81], [3.76, 10.23, 1.71], [4.71, 6.12, 10.21], [9.99, 2.86, 5.49], [8.01, 4.37, 1.17], [1.36, 0.78, 5.23], [0.08, 10.5, 2.55], [8.51, 7.42, 0.89], [4.31, 10.72, 4.02], [7.34, 3.82, 7.87], [6.21, 1.68, 9.69], [0.02, 3.98, 2.84], [7.79, 0.53, 7.27], [0.76, 2.11, 0.18], [0.58, 7.24, 1.9], [1.41, 5.19, 5.51], [4.01, 8.22, 6.56], [0.3, 6.01, 6.81], [8.06, 5.65, 4.1], [5.39, 3.51, 5.49], [4.76, 6.38, 3.24], [3.52, 9.54, 10.79], [3.93, 2.76, 0.35], [5.71, 4.37, 7.18], [9.12, 7.12, 4.01]], "W": [[1.5, 5.64, 3.32], [10.33, 7.76, 8.11], [1.92, 8.34, 3.54], [10.73, 1.69, 3.49], [7.62, 4.01, 5.73], [3.54, 3.91, 6.83], [2.29, 3.32, 9.87], [1.98, 3.04, 1.84], [4.54, 8.05, 1.5], [5.65, 5.92, 5.46], [2.1, 0.33, 3.12], [4.13, 6.38, 7.97], [2.2, 1.49, 7.13], [6.36, 4.67, 2.95], [9.82, 8.65, 2.42], [3.06, 6.63, 5.26], [2.85, 9.94, 5.61], [7.51, 9.36, 0.65], [3.88, 9.62, 8.33], [7.83, 3.51, 9.94], [9.29, 5.14, 7.8], [6.2, 8.25, 7.05], [2.73, 7.41, 10.32], [2.55, 0.76, 0.24], [10.59, 3.46, 9.62], [6.02, 10.12, 2.8], [5.97, 10.65, 5.81], [8.65, 3.38, 3.37], [3.91, 4.15, 3.86], [10.91, 7.77, 5.24], [7.08, 7.35, 2.79], [3.8, 5.1, 1.16], [7.98, 9.19, 4.46], [5.03, 3.92, 9.46], [9.44, 10.42, 9.2], [0.5, 10.24, 7.07], [10.19, 5.11, 4.89], [4.3, 1.48, 2.25], [6.54, 10.42, 8.71], [4.07, 1.43, 9.05], [9.54, 5.82, 2.17], [8.02, 1.02, 0.03], [1.33, 9.56, 9.58], [8.5, 1.13, 5.25], [1.91, 7.88, 7.41], [8.26, 6.86, 6.1], [6.31, 1.96, 3.94], [9.84, 3.01, 1.09], [1.52, 3.06, 4.68], [8.65, 0.31, 2.6], [4.87, 8.43, 4.38], [9.22, 2.27, 7.59], [8.06, 8.01, 9.32], [0.66, 3.7, 7.12], [1.71, 9.27, 1.25], [6.65, 6.07, 0.48], [9.24, 5.67, 10.44], [6.11, 2.99, 0.93], [0.62, 1.15, 9.1], [5.45, 8.21, 9.97], [1.0, 5.8, 9.02], [10.61, 0.14, 0.54], [10.56, 7.96, 10.83], [6.77, 5.92, 8.4], [8.78, 9.6, 6.82], [3.89, 1.67, 5.12], [0.93, 5.37, 0.66], [10.69, 10.26, 4.65], [6.09, 2.04, 7.22], [5.29, 10.93, 0.13]]}}, "density": {"method": "The volume that VASP's r²SCAN gave after the learned potential's quench.", "known_error": "Against 31 measured amorphous metals it was 3% high on average, and its root-mean-square error in a change was 9%.", "g_per_cm3": 16.6}, "resistivity": {"method": "Calculated by the Kubo–Greenwood formula, in r²SCAN without spin, by our plane-wave PAW DFT code, at 500 eV on a shifted 3×3×3 mesh. The formula's delta function is broadened to a half-width of 0.1 eV at 1/e of its height. The conductivity is averaged over the axes. The structure is VASP's relaxed one, with no thermal motion, so the temperature enters only by the Fermi function. Spin–orbit coupling, localisation beyond the cell, and a real sample's impurities, voids and surfaces are left out.", "known_error": "It narrowly missed our bar on 93 measured amorphous metals with under 40% of Mn, Fe and Co. It was about 10% low on average, and the root-mean-square error of the logarithm was 26% (32% among films), against 53% for one constant. By a split made afterwards, the 71 that are based on transition metals give 21% against 28%, with 83% of clearly different pairs in the right order, where our bar is 85%. All ten that measure over 300 µΩ cm came out at 0.4 to 0.7 of that. Only one of the 93 held nitrogen, and none was a boride or phosphide of an early transition metal.", "at_300_k_microohm_cm": 158.0, "at_other_broadenings_microohm_cm": {"0.05 eV": 158.0, "0.2 eV": 160.0, "0.4 eV": 155.0}, "notes_on_the_results": {"cautions": ["Among the checked alloys that were calculated at 100 to 200 µΩ cm, one constant did as well as this method (22%), so a small difference from another such alloy may not be real."]}}, "density_of_states": {"method": "Our sums over the same levels, in r²SCAN without spin, by our plane-wave PAW DFT code, each broadened by exp(−x²/s²) with s = 0.15 eV, and counting both spins.", "known_error": "It wasn't checked against measurements. A measured Sommerfeld coefficient is larger than the bare one, by the electrons' coupling to vibrations and spins.", "at_the_fermi_level_per_ev_and_atom": 0.44}, "run_times": ["r²SCAN ground state and Kubo–Greenwood sums in our DFT code (100 atoms): 168 s on 16 vCPUs (AMD EPYC)."]}